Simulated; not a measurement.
{"formula": "Bi", "space_group": "R-3m", "property": "shifts of the vibrations at Γ with pressure", "method": {"name": "harmonic modes at Γ, from force constants by displacements in r²SCAN+rVV10, in cells with 2% less and more volume, with the shape and atoms relaxed", "program": "The DFT code, with our own scripts for the modes and their slopes", "known_error": "In our only test on a metal, Sb, the slope was nearly twice the measured one, while in 14 insulators without moments, half of 62 measured slopes, all under 10 cm⁻¹ per GPa, were met within 0.4."}, "notes": ["A Grüneisen parameter is −d ln ν/d ln V, and a slope is that times the frequency over the bulk modulus, both at zero pressure and 0 K.", "In our tests, two codes' Grüneisen parameters differed by up to 0.15 for lines above 170 cm⁻¹, and mostly by up to 0.4 for those from 90 to 150, and none under 90 was compared. For a line near 90 cm⁻¹ that pressure softens fast, they were −5.9 and −4.4.", "The k-points can move a metal's low modes far: in our tests a denser mesh raised one by half in one metal, and made a large imaginary one real in another.", "The vibrations are calculated without spin–orbit coupling, which can shift them with such heavy atoms."], "values": {"highest_mode_slope_cm-1_per_GPa": -1.9, "highest_mode_gruneisen_parameter": -0.5, "least_gruneisen_parameter_of_modes_from_50_cm-1": -1.6, "modes": [{"frequency_cm-1": 82, "symmetry": "Eg", "allowed_in": "Raman", "gruneisen_parameter": -1.6, "slope_cm-1_per_GPa": -4.3}, {"frequency_cm-1": 111, "symmetry": "A1g", "allowed_in": "Raman", "gruneisen_parameter": -0.5, "slope_cm-1_per_GPa": -1.9}], "bulk_modulus_GPa": 31, "percent_change_of_axes_for_1_percent_of_volume": {"a": 0.13, "c": 0.74}}, "measured": ["The measured highest Raman-active phonon that isn't an LO mode is 97 cm⁻¹, by Raman spectroscopy, on a single crystal (Yu et al., arXiv:2311.01321, 2023).", "A measured frequency includes anharmonicity, which a harmonic one leaves out, and a mode that the measurement doesn't see can lie higher.", "Measured: bulk modulus 31.3 GPa (cast).", "Measured: bulk modulus 31.3 GPa (293 K).", "Measured: bulk modulus 31.6 GPa."], "structure": {"cell": {"a": 4.52, "c": 12.042}, "sites": [["Bi", "6c", 0, 0, 0.2336]], "relaxed_in": "r²SCAN+rVV10", "starting_structure": "a measured one from the Crystallography Open Database"}, "ground_state": {"method": "r²SCAN+rVV10", "program": "dft", "energy_above_hull_meV_per_atom": 0, "magnetic_order": "none"}, "notes_on_the_results": {"notes": ["A separate calculation of its harmonic spectrum, by frozen waves, found no imaginary mode at its own wavevectors."]}, "run_times": {"this_property": ["r²SCAN+rVV10 relaxation in a fixed cell, 7 runs (2 atoms, 15×15×15 k-mesh): from 7 s (1 step) to 11 s (3 steps) on 16 vCPUs (AMD EPYC), summing to 58 s.", "r²SCAN+rVV10 finite-difference Γ-point phonons with their ground state, 3 runs (2 atoms, 15×15×15 k-mesh): 29 to 32 s each on 16 vCPUs (AMD EPYC), summing to 92 s.", "Together these used 40 vCPU-minutes."]}}